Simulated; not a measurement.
{"formula": "KNaZnTe2", "space_group": "C2/c", "property": "band gap", "method": {"name": "HSE06, without phonons or spin–orbit coupling, but for the values that name the coupling", "program": "dft", "known_error": "In our tests on 150 semiconductors to which it gave 1 to 4 eV, HSE06 missed the measured gap by 0.3 eV on average, and was up to about 1 eV too narrow in ionic ones."}, "notes": ["The change that spin–orbit coupling makes to the gap is from HSE06 made self-consistent with it.", "In our tests on 16 gaps under 4 eV, HSE06 with the coupling was 0.2 eV narrower than measured on average, and it can be 1 eV narrower in an ionic crystal."], "structure": {"cell": {"a": 9.642, "b": 11.897, "c": 7.309, "beta": 127.29}, "sites": [["K", "4e", 0, 0.1285, 0.25], ["Na", "4e", 0, 0.7679, 0.25], ["Zn", "4e", 0, 0.4978, 0.25], ["Te", "8f", 0.192, 0.3902, 0.1583]], "relaxed_in": "r²SCAN+rVV10", "starting_structure": "a calculated one, made by putting other elements into a structure from the Materials Project or the Crystallography Open Database and relaxing it with the learned potential PET-OMat"}, "values": {"band_gap_eV": 2.67, "gap_type": "direct", "valence_top_at": "Γ", "conduction_bottom_at": "Γ", "least_direct_gap_eV": 2.67, "band_gap_with_spin_orbit_eV": 2.48, "least_direct_gap_with_spin_orbit_eV": 2.48}, "ground_state": {"method": "r²SCAN+rVV10", "program": "dft", "energy_above_hull_meV_per_atom": 50, "band_gap_eV": 2.32, "band_gap_with_spin_orbit_eV": 2.16, "magnetic_order": "none"}, "run_times": {"this_property": ["HSE06 single point with band energies (10 atoms, 36 k-points, bands at 5 k-points): 30 s on 16 vCPUs (Intel Xeon).", "HSE06 single point (10 atoms, 16 k-points): 9 s on 16 vCPUs (Intel Xeon).", "HSE06+SOC single point (10 atoms, 16 k-points): 58 s on 16 vCPUs (Intel Xeon).", "Together these used 26 vCPU-minutes."]}}